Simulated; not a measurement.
{"formula": "YRh3", "space_group": "R-3m", "property": "orbital make-up of the electronic states", "method": {"name": "r²SCAN, with Löwdin's projections of the states", "program": "our DFT code", "known_error": "In our tests on 61 crystals, our DFT code and VASP agreed within 0.05 eV on a centre and 1 point on a share nine times in ten, but another choice of orbitals often changes a share by 10 to 60% of itself, and typically moves a centre by 0.1 eV, or by 0.3 for an early metal's d and 0.7 for a metal's p."}, "notes": ["Our DFT code projects the states on free atoms' orbitals, made orthogonal by Löwdin's method, and our own script averages over energy, so counts and shares are approximate.", "A shell's centre is the mean energy of the middle 80% of its filled states, over all its element's atoms, and its marks are the means around their 10% and 90% points. Its count includes its share of the bonds, so a formally empty shell has one too.", "Energies are from the Fermi level, and states are counted down to −12 eV, or −17 for Y 4d. A shell may have gaps between its marks, so its centre is a mean and needn't be a level. Weight in a distant band can pull a mark far out, and the centre too.", "Densities of states are of both spins, and are converged to about 5%, except beside narrow peaks and in dips. Those at the Fermi level are averaged over about 0.1 eV, so beside a steep edge they take in its tail.", "The rest of the states lies in shells that aren't named, such as most elements' outer s, or in no orbital, as between the atoms. Most metals' empty p shells aren't projected on, so their neighbours' counts and shares take in part of that weight.", "The d shell of Y is wide enough to take in part of the neighbours' states, so its weight in the filled states and at the Fermi level can be too high."], "caution": "The crystal's structure or ground state is in some doubt; see the notes after the results.", "structure": {"cell": {"a": 5.224, "c": 26.06}, "sites": [["Y", "3a", 0, 0, 0], ["Y", "6c", 0, 0, 0.1387], ["Rh", "3b", 0, 0, 0.5], ["Rh", "6c", 0, 0, 0.3328], ["Rh", "18h", 0.1667, 0.8333, 0.2511]], "relaxed_in": "r²SCAN", "starting_structure": "a calculated one from the Open Quantum Materials Database"}, "values": {"filled_shells": {"Y 4d": {"electrons_per_atom": 1.9, "centre_eV": -2.43, "lower_mark_eV": -4.4, "upper_mark_eV": -0.6}, "Rh 4d": {"electrons_per_atom": 8.2, "centre_eV": -2.58, "lower_mark_eV": -4.6, "upper_mark_eV": -0.6}}, "states_at_the_fermi_level_per_eV_per_atom": 0.91, "mean_states_per_eV_per_atom_in_ranges_from_the_fermi_level": {"−1.5 to 0 eV": 1.39, "−0.3 to 0 eV": 1.07, "0 to 0.3 eV": 0.71, "0 to 1.5 eV": 0.67}, "shares_at_the_fermi_level_percent": {"Rh 4d": 83, "Y 4d": 8, "the rest": 9}, "states_at_the_fermi_level_per_eV_per_atom_of_its_element": {"Y 4d": 0.31, "Rh 4d": 1.0}}, "ground_state": {"method": "r²SCAN", "program": "our DFT code", "energy_above_hull_meV_per_atom": 6, "magnetic_order": "none"}, "notes_on_the_results": {"notes": ["Within 1.5 eV of the Fermi level the density of states, per eV and atom and averaged over about 0.1 eV, is highest (1.65) at −0.60 eV. Within 1.5 eV of the Fermi level it is lowest (0.32) at +1.45 eV.", "The remaining notes are on the crystal's structure and ground state.", "The crystal lies 6 meV per atom above another structure of this formula, one from the Materials Project in space group P6_3/mmc."]}, "run_times": {"this_property": ["Our DFT code, r²SCAN single point with density of states (12 atoms, 8×8×8 k-mesh, 15×15×15 k-mesh for the density of states): 31 s on 16 vCPUs (AMD EPYC)."]}}